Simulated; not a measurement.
{"formula": "NiPdZn2", "space_group": "Fm-3m", "property": "orbital make-up of the electronic states", "method": {"name": "r²SCAN, with Löwdin's projections of the states", "program": "our DFT code", "known_error": "In our tests on 61 crystals, our DFT code and VASP agreed within 0.05 eV on a centre and 1 point on a share nine times in ten, but another choice of orbitals often changes a share by 10 to 60% of itself, and typically moves a centre by 0.1 eV, or by 0.3 for an early metal's d and 0.7 for a metal's p."}, "notes": ["Our DFT code projects the states on free atoms' orbitals, made orthogonal by Löwdin's method, and our own script averages over energy, so counts and shares are approximate.", "A shell's centre is the mean energy of the middle 80% of its filled states, over all its element's atoms, and its marks are the means around their 10% and 90% points. Its count includes its share of the bonds, so a formally empty shell has one too.", "In our tests against measurement (in arXiv:1505.05245 and arXiv:2007.11150), r²SCAN put the d states of Zn and Cd 1.6 to 3.2 eV too high.", "Energies are from the Fermi level, and states are counted down to −12 eV, or −17 for Zn 3d. A shell may have gaps between its marks, so its centre is a mean and needn't be a level. Weight in a distant band can pull a mark far out, and the centre too.", "Densities of states are of both spins, and are converged to about 5%, except beside narrow peaks and in dips. Those at the Fermi level are averaged over about 0.1 eV, so beside a steep edge they take in its tail."], "caution": "Some of these results are doubtful; see the notes after them.", "values": {"filled_shells": {"Ni 3d": {"electrons_per_atom": 9.1, "centre_eV": -1.64, "lower_mark_eV": -3.2, "upper_mark_eV": -1.0}, "Pd 4d": {"electrons_per_atom": 9.6, "centre_eV": -3.69, "lower_mark_eV": -6.0, "upper_mark_eV": -2.0}, "Zn 3d": {"electrons_per_atom": 10.0, "centre_eV": -7.5, "lower_mark_eV": -7.9, "upper_mark_eV": -6.7}}, "states_at_the_fermi_level_per_eV_per_atom": 0.53, "mean_states_per_eV_per_atom_in_ranges_from_the_fermi_level": {"−1.5 to 0 eV": 1.06, "−0.3 to 0 eV": 0.46, "0 to 0.3 eV": 0.44, "0 to 1.5 eV": 0.33}, "shares_at_the_fermi_level_percent": {"Ni 3d": 41, "Pd 4d": 14, "Zn 3d": 1, "the rest": 44}, "states_at_the_fermi_level_per_eV_per_atom_of_its_element": {"Ni 3d": 0.86, "Pd 4d": 0.3, "Zn 3d": 0.008}}, "structure": {"cell": {"a": 5.899}, "sites": [["Ni", "4a", 0, 0, 0], ["Pd", "4b", 0.5, 0.5, 0.5], ["Zn", "8c", 0.25, 0.25, 0.25]], "relaxed_in": "r²SCAN", "starting_structure": "a calculated one from the Alexandria database"}, "ground_state": {"method": "r²SCAN", "program": "our DFT code", "energy_above_hull_meV_per_atom": 55, "magnetic_order": "none"}, "notes_on_the_results": {"notes": ["Within 1.5 eV of the Fermi level the density of states, per eV and atom and averaged over about 0.1 eV, is highest (4.48) at −1.40 eV. It stays above half of that from −1.53 to −1.27 eV, which reaches beyond those 1.5 eV. Within 1.5 eV of the Fermi level it is lowest (0.18) at −0.50 eV.", "The rest of the states lies in shells that aren't named, such as most elements' outer s, or in no orbital, as between the atoms. At the Fermi level it is so large that the named shells are a poor description. Most metals' empty p shells aren't projected on, so their neighbours' counts and shares take in part of that weight."]}, "run_times": {"this_property": ["Our DFT code, r²SCAN single point with density of states (4 atoms, 10×10×10 k-mesh, 19×19×19 k-mesh for the density of states): 20 s on 4 vCPUs (Intel Xeon)."]}}